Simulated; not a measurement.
{"formula": "C13H14N2O4", "space_group": "P2_1", "property": "refractive index and optical absorption", "method": {"name": "r²SCAN+rVV10 by independent particles, moved to HSE06's gap, without excitons, local fields, phonons or spin–orbit coupling", "program": "dft", "known_error": "In our tests on three crystals of molecules or rare-gas atoms the refractive index was 6 to 9% too high, partly because their relaxed cells are denser than the measured ones."}, "notes": ["Local fields, which are strong in a molecule or a molecular ion, would lower the index most along its bonds, and can halve the birefringence, though they hardly changed a carbonate's.", "The onsets rest on HSE06's gap, which is too narrow in such crystals, and leave out excitons, which lower a real edge and so take back much of that error, or reverse it. In our two tests, that gap lay 0.3 and 0.4 eV above the measured edge of absorption.", "Coordinates of k are in the reciprocal axes of the conventional cell.", "The remaining notes are on the crystal's structure and ground state.", "In a crystal of molecules, the gap in r²SCAN+rVV10 was typically 35 to 45% narrower than by G₀W₀ in our tests."], "structure": {"cell": {"a": 6.314, "b": 9.141, "c": 10.135, "beta": 103.3}, "sites": [["C", "2a", 0.0026, 0, 0.0506], ["C", "2a", 0.0229, 0.856, 0.6695], ["C", "2a", 0.0362, 0.8684, 0.1467], ["C", "2a", 0.0794, 0.1172, 0.6995], ["C", "2a", 0.1415, 0.6405, 0.3559], ["C", "2a", 0.1587, 0.9741, 0.7142], ["C", "2a", 0.1915, 0.8958, 0.2838], ["C", "2a", 0.1983, 0.3815, 0.3896], ["C", "2a", 0.2285, 0.4776, 0.0355], ["C", "2a", 0.2309, 0.2448, 0.7347], ["C", "2a", 0.2795, 0.5226, 0.4014], ["C", "2a", 0.3041, 0.6815, 0.7403], ["C", "2a", 0.3409, 0.3873, 0.9464], ["H", "2a", 0.0124, 0.0996, 0.1113], ["H", "2a", 0.1059, 0.7755, 0.1021], ["H", "2a", 0.1276, 1.004, -0.0073], ["H", "2a", 0.2293, 0.4152, 0.128], ["H", "2a", 0.2176, 0.314, 0.6447], ["H", "2a", 0.2771, 0.1756, 0.3916], ["H", "2a", 0.3185, 0.5788, 0.0654], ["H", "2a", 0.3288, 0.9562, 0.7613], ["H", "2a", 0.3241, 0.5647, 0.7286], ["H", "2a", 0.3388, 0.7123, 0.8474], ["H", "2a", 0.3623, 0.7968, 0.451], ["H", "2a", 0.3997, 0.2088, 0.7664], ["H", "2a", 0.4155, 0.7388, 0.6903], ["H", "2a", 0.4509, 0.5399, 0.4461], ["O", "2a", 0.0832, 0.7137, 0.6756], ["O", "2a", 0.2894, 0.0125, 0.3113], ["O", "2a", 0.3343, 0.2684, 0.4354], ["O", "2a", 0.4632, 0.8647, 0.0379], ["N", "2a", 0.185, 0.333, 0.8434], ["N", "2a", 0.2308, 0.7827, 0.3723]], "relaxed_in": "r²SCAN+rVV10", "starting_structure": "a measured one from the Crystallography Open Database"}, "values": {"refractive_index_at_long_wavelengths": 1.74, "electronic_permittivity": 3.03, "refractive_index_at_589_nm": 1.78, "refractive_index_at_589_nm_by_polarisation": {"at 15° from c": 1.57, "at 28° from a": 1.83, "along b": 1.93}, "birefringence_at_long_wavelengths": 0.301, "birefringence_at_589_nm": 0.352, "abbe_number": 23, "onset_of_direct_absorption_at_1_per_μm_eV": 4.32, "onset_above_band_gap_eV": 0.03, "onset_of_direct_absorption_at_10_per_μm_eV": 4.37, "direct_absorption_at_589_nm_per_μm": 0, "efficiency_of_an_ideal_solar_cell_0.5_μm_thick_by_direct_absorption_percent": 0.0}, "ground_state": {"method": "r²SCAN+rVV10", "program": "dft", "energy_above_hull_meV_per_atom": 193, "magnetic_order": "none"}, "notes_on_the_results": {"notes": ["Every transition is moved up by 0.85 eV, which makes the least direct gap 4.32 eV, as in HSE06. The band gap in HSE06 is 4.30 eV, and without phonons nothing is absorbed between the two.", "The transition across r²SCAN+rVV10's least direct gap, at a point near k = (0.47, 0, −0.15), is weak: its Kane energy 2|p|²/m is 0.45 eV, as a mean over polarisations. The first transition at that point whose mean Kane energy is 1 eV or more lies 0.25 eV higher. But absorption is strong just above that gap, so the transition across the least direct gap doesn't describe the edge.", "Some polarisation reaches 1 per μm at 4.32 eV, and at 4.54 eV all of them do, a spread of 0.22 eV. The first polarisation lies along b and the last nearly perpendicular to the ab plane, 90° apart.", "Up to 11 eV, the mean ε₂, smoothed by 0.1 eV, has 5 peaks, of which the lowest in energy and the most prominent are 3.6 at 4.6 eV, 2.7 at 5.7 eV, 3.2 at 6.6 eV and 1.0 at 7.9 eV."]}, "run_times": {"this_property": ["HSE06 single point with band energies (66 atoms, 12 k-points, bands at 8 k-points): 88 s on 16 vCPUs (Intel Xeon).", "r²SCAN+rVV10 single point with independent-particle optics (66 atoms, 36 k-points, 247 bands, k·p interpolation between the k-points): 36 s on 16 vCPUs (AMD EPYC).", "r²SCAN+rVV10 single point with independent-particle optics (66 atoms, 36 k-points, 1 k-point for the optics, 89 empty bands): 36 s on 16 vCPUs (AMD EPYC).", "Together these used 43 vCPU-minutes."]}}